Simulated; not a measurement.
{"formula": "Cs3CuCl5", "space_group": "I422", "property": "magnetic ground state among collinear orders", "method": {"name": "r²SCAN+U+rVV10 (U = 3 eV on Cu)", "program": "dft", "known_error": "It can choose the wrong order, or give one to a crystal that really has none, and on three antiferromagnets of divalent Cu in our tests, r²SCAN with a U made the strongest coupling 1.3 to 1.9 times the measured one. Its competing phases and elements may have used any of our builds. Put on one zero, their energies agreed within 0.13 meV per atom in nine of ten, but about one magnetic run in fifty ended in another state."}, "notes": ["The moments are spins alone, and a site's is that within a sphere whose radius is about 0.4 of its atom's shortest bond.", "A label such as Cl2 counts that element's sites, in the structure's order.", "In our tests on five chlorides and bromides, the gap in r²SCAN with a U was up to 1.5 eV too narrow.", "With a U, an order of the d orbitals can distort a crystal far more than it really does."], "caution": "Some of these results are doubtful; see the notes after them.", "values": {"magnetic_order": "ferromagnetic", "kind_of_order_is_decided_in_this_method": false, "net_moment_μB_per_formula_unit": 1.0, "magnetisation_T": 0.039, "site_moments_μB": {"Cu": 0.63, "Cl2": 0.06}, "list_of_orders": [{"order": "parallel spins", "energy_meV_per_magnetic_atom": 0}, {"order": "spins opposed in none of the Cu–Cu pairs at 6.39 Å and all at 7.34 Å", "energy_meV_per_magnetic_atom": 0.1}, {"order": "spins opposed in half of the Cu–Cu pairs at 6.39 Å and all at 7.34 Å", "energy_meV_per_magnetic_atom": 0.1}, {"order": "spins opposed in half of the Cu–Cu pairs at 6.39 Å and half at 7.34 Å", "energy_meV_per_magnetic_atom": 0.1}, {"order": "spins opposed in all of the Cu–Cu pairs at 6.39 Å and all at 7.34 Å", "energy_meV_per_magnetic_atom": 0.1}]}, "structure": {"cell": {"a": 9.043, "c": 14.68}, "sites": [["Cs", "2a", 0, 0, 0], ["Cs", "2b", 0, 0, 0.5], ["Cs", "8j", 0.1643, 0.6643, 0.25], ["Cu", "4c", 0, 0.5, 0], ["Cl", "4e", 0, 0, 0.2381], ["Cl", "16k", 0.1225, 0.3489, 0.4053]], "relaxed_in": "r²SCAN+U+rVV10 (U = 3 eV on Cu)", "starting_structure": "a calculated one from the Alexandria database"}, "ground_state": {"method": "r²SCAN+U+rVV10", "program": "dft", "energy_above_hull_meV_per_atom": 22}, "notes_on_the_results": {"notes": ["By their coarse meshes of k-points, the list's energies can be several meV off.", "The lowest orders that were compared lie within 1 meV per magnetic atom of each other, so in this method the crystal would order only below about 10 K, if at all, unless other pairs of spins couple more strongly.", "The crystal's relaxation began in space group I4/mcm with 18 atoms in the primitive cell, and didn't keep that symmetry.", "The magnetic order is undecided, since the lowest states are too close to rank with confidence. One of them has opposed spins and no net moment, and the values are for another.", "This is the lowest state found from eight collinear starts. The list's distances and energies, per Cu, are from rougher runs with fewer k-points, on the structure relaxed from parallel spins. The list leaves out further states, from +0.1 up.", "The electrons with a U may settle in several states, and this is the lowest that a search found in this cell. The orbitals with a U have less symmetry than the starting structure, and the atoms were free to follow. A run that starts from free atoms' orbitals, with high parallel spins, ends instead in a metal. That lies 33 meV per atom above the lowest state that a search of the orbitals finds, with both on a starting guess that a learned potential had relaxed and DFT hadn't."]}}